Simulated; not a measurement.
{"formula": "Hg4OF6", "space_group": "P6_3mc", "property": "electronic permittivity and Born charges", "method": {"name": "HSE06 perturbation theory, with the ions held, on the structure from r²SCAN", "program": "dft", "known_error": "In our tests of HSE06 on 19 crystals without moments, the electronic permittivity was typically 2% from the measured one, and at worst 35% too low."}, "notes": ["The indices and the reflectance, at normal incidence, hold well below the gap and above the vibrations, and the polarisability is by Clausius and Mossotti's relation. A single permittivity is a mean over directions, and the single index and the reflectance follow from the mean electronic permittivity. The principal indices are listed lowest first, and the birefringence is their spread.", "Tensors have x along a and y in the plane of a and b, and a Born tensor is that of the atom at its site's listed position, with a row for each direction of the field. An element's sites are numbered in the structure's order.", "The structure's stability wasn't tested in HSE06.", "The values leave out spin–orbit coupling.", "The remaining notes are on the crystal's structure and ground state.", "With spin–orbit coupling a gap in r²SCAN is usually too narrow, so it needn't be nearer the real one than the gap without."], "caution": "Some of these results are doubtful; see the notes after them.", "structure": {"cell": {"a": 7.768, "c": 6.041}, "sites": [["Hg", "2b", "1/3", "2/3", 0], ["Hg", "6c", 0.1823, 0.8177, 0.474], ["O", "2b", "1/3", "2/3", 0.349], ["F", "6c", 0.1269, 0.8731, 0.0764], ["F", "6c", 0.4613, 0.5387, 0.7495]], "relaxed_in": "r²SCAN", "starting_structure": "a measured one from the Crystallography Open Database"}, "values": {"electronic_permittivity": 3.57, "refractive_index": 1.89, "principal_refractive_indices": [1.875, 1.895, 1.895], "birefringence": 0.02, "reflectance_below_the_gap": 0.095, "electronic_polarisability_Å3_per_formula_unit": 17.4, "electronic_permittivity_tensor": [[3.59, 0, 0], [0, 3.59, 0], [0, 0, 3.52]], "born_charges_e": [{"site": "Hg1", "mean": 2.57, "tensor": [[2.22, 0, 0], [0, 2.22, 0], [0, 0, 3.27]]}, {"site": "Hg2", "mean": 2.66, "tensor": [[2.87, -0.1, -0.22], [-0.1, 2.75, 0.13], [-0.23, 0.13, 2.35]]}, {"site": "O", "mean": -1.88, "tensor": [[-1.86, 0, 0], [0, -1.86, 0], [0, 0, -1.93]]}, {"site": "F1", "mean": -1.45, "tensor": [[-1.37, -0.42, -0.27], [-0.42, -1.85, 0.15], [-0.15, 0.08, -1.15]]}, {"site": "F2", "mean": -1.43, "tensor": [[-1.46, 0.23, 0.03], [0.23, -1.19, -0.02], [-0.02, 0.01, -1.65]]}]}, "ground_state": {"method": "r²SCAN", "program": "dft", "energy_above_hull_meV_per_atom": 0, "magnetic_order": "none"}, "notes_on_the_results": {"notes": ["Where the gap without exact exchange is narrow or closed, as it is here, HSE06's electronic permittivity can be far off.", "The remaining notes are on the crystal's structure and ground state.", "At its size, the gap in r²SCAN is typically 20 to 40% too narrow, by our tests, and can be under half the real one."]}, "run_times": {"this_property": ["HSE06 single point (22 atoms, 36 k-points): 54 s on 16 vCPUs (Intel Xeon).", "HSE06 DFPT permittivity and Born charges with their ground state (22 atoms, 36 k-points, further k-points of its own for the field's response): 2.9 min on 32 vCPUs (Intel Xeon).", "Together these used 1.8 vCPU-hours."]}}